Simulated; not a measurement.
{"formula": "ScPd3Ge2", "space_group": "C2/m", "property": "electric field gradients and quadrupole couplings", "method": {"name": "r²SCAN", "program": "our DFT code", "known_error": "In our tests on 74 crystals, 83 quadrupole couplings of various elements lay typically 10% from the measured ones, and within 25% four times in five, though small ones can be far off."}, "notes": ["The gradients are for atoms at rest. Vzz is the tensor's principal value of largest size. A coupling is the size of eQVzz/h, for the isotope's tabulated quadrupole moment Q (Stone, IAEA, INDC(NDS)-0833, 2021). A site's number counts its element's sites in the structure's order."], "caution": "Some of these results are doubtful; see the notes after them.", "values": {"sites": {"Sc1": {"Vzz_1e21_V_per_m2": 4.32, "asymmetry": 0.71, "Vzz_axis": "at 74° to its shortest bond (to Pd)", "isotope": "45Sc", "quadrupole_coupling_size_MHz": 23.0, "highest_NQR_line_MHz": 4.66}, "Sc2": {"Vzz_1e21_V_per_m2": 1.27, "asymmetry": 0.16, "Vzz_axis": "at 59° to its shortest bond (to Ge)", "isotope": "45Sc", "quadrupole_coupling_size_MHz": 6.76, "highest_NQR_line_MHz": 1.45}, "Pd1": {"Vzz_1e21_V_per_m2": 1.62, "asymmetry": 0.85, "isotope": "105Pd", "quadrupole_coupling_size_MHz": 25.9, "highest_NQR_line_MHz": 7.02}, "Pd2": {"Vzz_1e21_V_per_m2": -2.94, "asymmetry": 0.29, "isotope": "105Pd", "quadrupole_coupling_size_MHz": 47.0, "highest_NQR_line_MHz": 13.9}, "Pd3": {"Vzz_1e21_V_per_m2": 1.6, "asymmetry": 0.97, "isotope": "105Pd", "quadrupole_coupling_size_MHz": 25.5, "highest_NQR_line_MHz": 6.77}, "Pd4": {"Vzz_1e21_V_per_m2": 2.37, "asymmetry": 0.76, "isotope": "105Pd", "quadrupole_coupling_size_MHz": 37.8, "highest_NQR_line_MHz": 10.4}, "Pd5": {"Vzz_1e21_V_per_m2": -3.56, "asymmetry": 0.52, "isotope": "105Pd", "quadrupole_coupling_size_MHz": 56.8, "highest_NQR_line_MHz": 16.2}, "Ge1": {"Vzz_1e21_V_per_m2": -5.5, "asymmetry": 0.59, "isotope": "73Ge", "quadrupole_coupling_size_MHz": 26.1, "highest_NQR_line_MHz": 4.22}, "Ge2": {"Vzz_1e21_V_per_m2": -2.25, "asymmetry": 0.54, "isotope": "73Ge", "quadrupole_coupling_size_MHz": 10.7, "highest_NQR_line_MHz": 1.74}, "Ge3": {"Vzz_1e21_V_per_m2": 5.8, "asymmetry": 0.03, "isotope": "73Ge", "quadrupole_coupling_size_MHz": 27.5, "highest_NQR_line_MHz": 4.58}}}, "structure": {"cell": {"a": 16.791, "b": 3.911, "c": 9.68, "beta": 108.44}, "sites": [["Sc", "2a", 0, 0, 0], ["Sc", "4i", 0.1461, 0, 0.6896], ["Pd", "2d", 0, 0.5, 0.5], ["Pd", "4i", 0.0382, 0, 0.3236], ["Pd", "4i", 0.2171, 0, 0.3906], ["Pd", "4i", 0.316, 0, 0.0396], ["Pd", "4i", 0.3898, 0, 0.8157], ["Ge", "4i", 0.1953, 0, 0.1308], ["Ge", "4i", 0.3625, 0, 0.5402], ["Ge", "4i", 0.455, 0, 0.2113]], "relaxed_in": "r²SCAN", "starting_structure": "a guess, made by putting other elements into a known structure and scaling its cell"}, "ground_state": {"method": "r²SCAN", "program": "our DFT code", "energy_above_hull_meV_per_atom": 61, "magnetic_order": "none"}, "notes_on_the_results": {"notes": ["The gradient at Pd1, Pd2, Pd3, Pd4 and Pd5 is what is left of large parts that cancel. In our repeats of gradients over 0.3 × 10²¹ V/m² that passed our other checks, our DFT code's and VASP's sizes differed by over a quarter at 3 of 36 sites of Pd and 12 of 55 of Pt.", "At Pd1, Pd2, Pd3, Pd4, Pd5, Ge1, Ge2 and Ge3, a coarser mesh of k-points may change the gradient by up to a quarter, or by 0.04 × 10²¹ V/m² where it is small.", "Where the asymmetry is near 1, Vzz's sign and axis say little."]}, "run_times": {"this_property": ["Our DFT code, r²SCAN single point with electric field gradients, 2 runs (18 atoms): 46 s (375 k-points) and 72 s (756 k-points) on 16 vCPUs (Intel Xeon)."]}}